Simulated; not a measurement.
{"formula": "NiP2", "space_group": "C2/c", "property": "the gap and the moments in a hybrid functional", "method": {"name": "a hybrid functional, starting from the crystal as relaxed in r²SCAN", "program": "dft", "settings": {"hybrid": "r2SCANh"}, "run_in": "r²SCANh", "as_run": ["The DFT code calculated the crystal as relaxed in r²SCAN, with no atom moved, in r²SCANh, which has 10% exact exchange at every range, with the rest of exchange and correlation from r²SCAN."], "in_general": "Bands and any moments are made self-consistent in the hybrid from the ground state's magnetic order, with atoms held and without spin–orbit coupling. The less a crystal screens, the more exact exchange it needs. In our tests against 125 nonmagnetic solids' measured gaps, HSE06 was mostly nearer where PBE0 gave under 5 eV, which averaged 0.5 too wide. PBE0 was nearer above. Beyond 6.5 eV both fell short. The DFT code gives the levels and the moments, and our own scripts find the band edges among them."}, "notes": ["The DFT code calculated the crystal as relaxed in r²SCAN, with no atom moved, in r²SCANh, which has 10% exact exchange at every range, with the rest of exchange and correlation from r²SCAN."], "values": {"band_gap_by_r²SCANh_in_eV": 1.12}, "structure": {"cell": {"a": 6.472, "b": 5.574, "c": 5.596, "beta": 119.16}, "sites": [["Ni", "4c", 0.25, 0.25, 0], ["P", "8f", 0.1953, 0.115, 0.3332]], "relaxed_in": "r²SCAN", "starting_structure": "a measured one from the Crystallography Open Database"}, "notes_on_the_results": {"notes": ["Band gap (r²SCANh): 1.12 eV, indirect, from a point near k = (0.45, 0.22, −0.44) to a point near k = (0.5, 0, −0.62). The least direct gap is 1.18 eV, at a point near k = (0.5, 0, −0.62). r²SCAN's own gap is 0.49 eV, and its least direct gap is 0.54 eV. Here k is in the reciprocal axes of the conventional cell."]}, "run_times": {"this_calculation": ["r²SCANh single point (6 atoms, 175 k-points): 11 s on 16 vCPUs (Intel Xeon).", "r²SCANh single point with band energies (6 atoms, 175 k-points, bands at 10 k-points): 17 s on 16 vCPUs (Intel Xeon).", "Together these used 7.5 vCPU-minutes."]}}